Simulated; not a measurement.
{"formula": "Na3TbBi2S6", "space_group": "C2/m", "property": "band gap", "method": {"name": "HSE06, without phonons or spin–orbit coupling, but for the values that name the coupling", "program": "Our DFT code (and our DFT code for the ground state's spin–orbit coupling)", "known_error": "In our tests on 56 compounds of Tl, Pb or Bi, HSE06 without spin–orbit coupling missed the measured gap by 0.5 eV on average, and was usually too wide."}, "notes": ["HSE06's band edges were sought on its k-mesh, at points where the ground state's bands lie at or near their edges, and where its own levels pointed to a narrower gap. So a place that symmetry doesn't fix is usually taken from those bands, and is only rough.", "Real 4f levels can lie within the gap, and absorb light below it.", "In our tests on 16 gaps under 4 eV, HSE06 with the coupling was 0.2 eV narrower than measured on average, and it can be 1 eV narrower in an ionic crystal.", "Coordinates of k are in the reciprocal axes of the conventional cell.", "The remaining notes are on the crystal's structure and ground state.", "Tb is calculated as trivalent, with its 4f electrons held in the core, so their moment and levels are left out. Its PAW file is pslibrary's, regenerated with an added f projector that was set by agreement with VASP."], "values": {"band_gap_eV": 2.79, "gap_type": "indirect", "valence_top_at": "zone-boundary point k = (0, 1, 0)", "conduction_bottom_at": "near k = (0.01, 0, 0.21)", "least_direct_gap_eV": 2.98, "least_direct_gap_at": "near k = (0.06, 0, 0.19)", "band_gap_with_spin_orbit_eV": 2.15, "least_direct_gap_with_spin_orbit_eV": 2.34}, "structure": {"cell": {"a": 6.99, "b": 12.109, "c": 7.074, "beta": 109.23}, "sites": [["Na", "2a", 0, 0, 0], ["Na", "4g", 0, 0.3294, 0], ["Tb", "2d", 0, 0.5, 0.5], ["Bi", "4h", 0, 0.1662, 0.5], ["S", "4i", 0.2512, 0, 0.7351], ["S", "8j", 0.2418, 0.3365, 0.7347]], "relaxed_in": "r²SCAN", "starting_structure": "a calculated one from the Alexandria database"}, "ground_state": {"method": "r²SCAN", "program": "Our DFT code, and our DFT code for spin–orbit coupling", "energy_above_hull_meV_per_atom": 0, "band_gap_eV": 2.47, "band_gap_with_spin_orbit_eV": 1.82, "magnetic_order_without_4f_moments": "none"}, "notes_on_the_results": {"notes": ["The gap with spin–orbit coupling is HSE06's, less the 0.64 eV that the coupling takes from the gap in r²SCAN on this structure. That is only an estimate. The least direct gap with it is estimated in the same way. HSE06 itself wasn't run with the coupling, which the build that ran it can't add with 4f electrons in the core.", "The remaining notes are on the crystal's structure and ground state.", "The earlier builds can't add it with PAW files that hold 4f electrons in the core. The two runs' gaps are 1.82 eV with the coupling and 2.47 eV without it, and the gap that is given adds that change to the ground state's own."]}, "run_times": {"this_property": ["Our DFT code, HSE06 single point with band energies (12 atoms, 36 k-points, bands at 8 k-points): 2.8 min on 16 vCPUs (Intel Xeon)."]}}